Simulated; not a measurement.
{"formula": "NiAlGe", "space_group": "P4/nmm", "property": "electric field gradients and quadrupole couplings", "method": {"name": "r²SCAN", "program": "our DFT code", "known_error": "In our tests on 74 crystals, 83 quadrupole couplings of various elements lay typically 10% from the measured ones, and within 25% four times in five, though small ones can be far off."}, "notes": ["The gradients are for atoms at rest. Vzz is the tensor's principal value of largest size. A coupling is the size of eQVzz/h, for the isotope's tabulated quadrupole moment Q (Stone, IAEA, INDC(NDS)-0833, 2021).", "The gradient at Ni is less sure than the known error says. In our repeats of gradients over 0.3 × 10²¹ V/m² that passed our other checks, our DFT code's and VASP's sizes differed by over a quarter at 17 of 48 sites of Ni and 12 of 44 of Ir, against 4% of all others."], "caution": "Some of these results are doubtful; see the notes after them.", "values": {"sites": {"Ni": {"Vzz_1e21_V_per_m2": 0.5, "asymmetry": 0.0, "isotope": "61Ni", "quadrupole_coupling_size_MHz": 1.98, "highest_NQR_line_MHz": 0.988}, "Al": {"Vzz_1e21_V_per_m2": -1.42, "asymmetry": 0.0, "Vzz_axis": "along c (towards a neighbouring Ge)", "isotope": "27Al", "quadrupole_coupling_size_MHz": 5.03, "highest_NQR_line_MHz": 1.51}, "Ge": {"Vzz_1e21_V_per_m2": -7.39, "asymmetry": 0.0, "isotope": "73Ge", "quadrupole_coupling_size_MHz": 35.0, "highest_NQR_line_MHz": 5.84}}}, "structure": {"origin_choice": 2, "cell": {"a": 3.947, "c": 5.498}, "sites": [["Ni", "2a", 0.75, 0.25, 0], ["Al", "2c", 0.25, 0.25, 0.2738], ["Ge", "2c", 0.25, 0.25, 0.7311]], "relaxed_in": "r²SCAN", "starting_structure": "a calculated one from the Alexandria database"}, "ground_state": {"method": "r²SCAN", "program": "our DFT code", "energy_above_hull_meV_per_atom": 113, "magnetic_order": "none"}, "notes_on_the_results": {"notes": ["By Löwdin's projections, Al's p orbital along the axis of Vzz holds 0.74 electrons, and the two across it 0.68 each on average. These counts move charge from anions to cations, so they compare only between sites with like neighbours, and to about 0.03 electron. In our tests an imbalance of under 0.2 electron followed the gradient poorly.", "At Ni and Ge, a coarser mesh of k-points may change the gradient by up to a quarter, or by 0.04 × 10²¹ V/m² where it is small.", "The remaining notes are on the crystal's structure and ground state.", "Another structure of this formula, one from the Materials Project in space group F-43m, lies 84 meV per atom below the crystal."]}, "run_times": {"this_property": ["Our DFT code, r²SCAN single point with electric field gradients (6 atoms, 4,500 k-points): 13 s on 16 vCPUs (Intel Xeon).", "Our DFT code, r²SCAN single point with electric field gradients (6 atoms, 2,048 k-points): 24 s on 4 vCPUs (Intel Xeon).", "Our DFT code, r²SCAN single point (6 atoms, 972 k-points): 12 s on 4 vCPUs (Intel Xeon).", "Together these used 5.9 vCPU-minutes."]}}